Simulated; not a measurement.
{"formula": "Y5SbS5", "space_group": "C2/m", "property": "plasma frequency and Fermi velocity", "method": {"name": "r²SCAN+rVV10", "program": "The DFT code and BoltzTraP2 26.3.1", "known_error": "In our tests on 28 metals, its plasma frequencies missed the measured ones by 13% in the median and were mostly too high, most of all in the magnets Fe and FeSn, at 1.7 and 2.6 times the measured."}, "notes": ["BoltzTraP2 interpolated the bands from 239 irreducible k-points. The sums over the Fermi surface are at 300 K, without spin–orbit coupling. The plasma frequency is Drude's, unscreened. All electrons are taken to have one mean free path λ, which isn't calculated. Correlations that make electrons heavier are left out."], "structure": {"cell": {"a": 12.547, "b": 5.662, "c": 8.009, "beta": 108.35}, "sites": [["Y", "2a", 0, 0, 0], ["Y", "4i", 0.3294, 0, 0.6515], ["Y", "4i", 0.3332, 0, 0.1825], ["Sb", "2b", 0, 0.5, 0], ["S", "2d", 0, 0.5, 0.5], ["S", "4i", 0.1659, 0, 0.3334], ["S", "4i", 0.1734, 0, 0.842]], "relaxed_in": "r²SCAN+rVV10", "starting_structure": "a calculated one from the Alexandria database"}, "values": {"plasma_frequency_eV": 3.65, "rms_fermi_velocity_1e5_m_per_s": 6.8, "resistivity_times_mean_free_path_1e-16_ohm_m2": 26.0, "lowest_plasma_frequency_eV": 3.08, "highest_plasma_frequency_eV": 4.08, "resistivity_times_mean_free_path_along_best_axis_1e-16_ohm_m2": 21.3, "resistivity_times_mean_free_path_along_worst_axis_1e-16_ohm_m2": 33.2}, "ground_state": {"method": "r²SCAN+rVV10", "program": "dft", "energy_above_hull_meV_per_atom": 83, "magnetic_order": "none"}, "notes_on_the_results": {"notes": ["The plasma frequency is 4.08 eV along b, 3.72 at 16° from [101] and 3.08 at 10° from [10−1], with a root mean square of 3.65. On their own k-mesh, these sums have 0.27 states per eV and atom at the Fermi level.", "The resistivity times λ is 21.3 × 10⁻¹⁶ Ω m² along b, 25.9 at 11° from [101] and 33.2 at 15° from [10−1], with a harmonic mean of 26.0."]}, "run_times": {"this_property": ["r²SCAN+rVV10 single point with band energies, 3 runs (11 atoms, 192 k-points): from 7 s (bands at 86 k-points) to 20 s (bands at 320 k-points) on 16 vCPUs (AMD EPYC), summing to 45 s.", "BoltzTraP2, band interpolation and Boltzmann transport, 2 runs (11 atoms, 4 bands): 4 s (86 irreducible k-points) and 4 s (239 irreducible k-points) on 4 vCPUs (AMD EPYC).", "Together these used 13 vCPU-minutes."]}}